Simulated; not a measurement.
{"formula": "ZnBe3Te4", "space_group": "P-43m", "property": "effective masses", "method": {"name": "r²SCAN without spin–orbit coupling or phonons, as the bare bands' conductivity masses, averaged over each edge's carriers at 300 K", "program": "The DFT code and BoltzTraP2 26.3.1", "known_error": "In our tests against HSE06 with spin–orbit coupling, r²SCAN's mean masses were 8% off for the electrons of 12 semiconductors and 13% off for the holes of nine, which were mostly too light."}, "notes": ["The distance to the next band is the least at one k-point, among the states within 0.1 eV of the edge.", "A density-of-states mass gives the effective density of states at 300 K, and can lie under the conductivity mass where a band isn't parabolic.", "Spin–orbit coupling on its heavy atoms can change the masses markedly.", "Spin–orbit coupling splits a degenerate valence top, and in our tests on nine cubic crystals made the holes' density-of-states mass 1.8 times lighter.", "The remaining notes are on the crystal's structure and ground state.", "The gap in r²SCAN is typically 20 to 30% too narrow, by our tests.", "With spin–orbit coupling a gap in r²SCAN is usually too narrow, so it needn't be nearer the real one than the gap without."], "structure": {"cell": {"a": 5.777}, "sites": [["Zn", "1a", 0, 0, 0], ["Be", "3c", 0, 0.5, 0.5], ["Te", "4e", 0.2596, 0.2596, 0.2596]], "relaxed_in": "r²SCAN", "starting_structure": "a calculated one, made by putting other elements into a structure from the Materials Project or the Crystallography Open Database and relaxing it with the learned potential PET-OMat"}, "values": {"electron_mass_mₑ": 0.38, "electron_density_of_states_mass_mₑ": 0.33, "effective_density_of_conduction_states_at_300_K_per_cm3": 4.8e+18, "conduction_bottom_at": "Γ", "distance_to_the_next_conduction_band_eV": 0.12, "hole_mass_mₑ": 0.47, "hole_density_of_states_mass_mₑ": 1.6, "effective_density_of_valence_states_at_300_K_per_cm3": 4.8e+19, "valence_top_at": "Γ", "distance_to_the_next_valence_band_eV": 0.0}, "ground_state": {"method": "r²SCAN", "program": "dft", "energy_above_hull_meV_per_atom": 17, "magnetic_order": "none"}, "notes_on_the_results": {"notes": ["Three bands meet at the valence top."]}, "run_times": {"this_property": ["r²SCAN single point with band energies, 3 runs (8 atoms, 54 k-points): from 6 s (bands at 19 k-points) to 24 s (bands at 142 k-points) on 4 vCPUs (AMD EPYC), summing to 46 s.", "r²SCAN single point with band energies, 3 runs (8 atoms, 54 k-points): from 11 s (bands at 242 k-points) to 20 s (bands at 320 k-points) on 16 vCPUs (AMD EPYC), summing to 45 s.", "BoltzTraP2, band interpolation and Boltzmann transport (8 atoms, 7 bands, 455 irreducible k-points): 9 s on 4 vCPUs (Intel Xeon).", "Together these used 16 vCPU-minutes."]}}